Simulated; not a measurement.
{"fragment": "SiH3", "formula": "SiH3", "covered_by": "CH3*, 14 in the cell, or 8.9 a nm²", "face": "IrSi(011)", "about": "Part of a network of reactions for the thermal atomic layer deposition of IrSi on itself. The slab was cut from the crystal at rev-vdW-DF2's lattice (a = 5.556, b = 3.295, c = 6.265 Å), and is 7.4 Å thick, with its lowest 50% of atoms held and Si outermost. In rev-vdW-DF2 it had the lowest surface energy, by only 1 to 3%, of 38 endings of 9 low-index faces that aren't polar, each in its smallest cell, at chemical potentials midway between those of the film's equilibria with its two neighbouring solids. In rev-vdW-DF2's tests of this slab with Cl, CO and an adatom, a finer k-mesh than the energies' moved an energy of adsorption by up to 0.03 eV (1.6%), and more held layers by 0.07 eV (4.1%), where the percentages are of those energies' mean size.", "method": "Plane-wave PAW DFT in our DFT code. rev-vdW-DF2 made the structures and vibrations, from starts that learned potentials proposed, and r²SCAN+rVV10, optB88-vdW and RPBE are single points on those structures. optB88-vdW is close kin to rev-vdW-DF2, so their agreement shows little. RPBE has no dispersion, so it binds large fragments too weakly, to the slab and to each other. A star marks what is adsorbed. Energies are electronic, with no zero-point energy unless they say so. PET-MAD ran with D3 dispersion. The slab is Ir48Si48, with its lowest 48 atoms held, in a cell of 1.57 nm² by 22.5 Å, with a dipole correction. Its k-mesh is 2×2 shifted for structures and 2×2 shifted for energies, which are extrapolated from a Gaussian smearing of 0.2 eV. Each energy had a search for lower electronic states. rev-vdW-DF2's also tested for a magnet, and the other methods have spin only where it found one. In a bond or a structure the slab's atoms are marked (s) and the layer's (l), and z is from the slab's highest atom under the layer alone. Atoms count as bonded within 1.22 times the sum of their covalent radii plus 0.1 Å, and hollows of different stacking aren't told apart. Wavenumbers are with the slab held still, so by the reduced mass the stretch of a bond to one of its atoms is too low, by up to about half where that atom is much the lighter. The layer is held still too, so the stretch of a heavy atom's bond to one of its light atoms can be several times too low. The layer's copies are spectators, and whatever the equation names is added to them. Every structure has that same count, which stay whole on the slab but are arranged anew, and its energy is taken against the layer alone, as its own search arranged it, which needn't be the lowest way. What is added can squeeze the spectators into the rest of a small cell, which can cost more than on a wide face at this coverage. Only a metal atom that is added, bare or in a complex, may bond to spectators, and not if one of its ligands is their like. Any other bond to one counts as another species, and so as another step. Whether such a layer would form, or last at a process's temperature, isn't tested here.", "the_layer_alone_in_rev-vdW-DF2": {"copies_by_their_bonds": {"C to 1 Si": 8, "C to 1 Ir": 6}}, "known_errors": ["Against 9 binding energies of H, O and small molecules on Ru, Rh and Ir, derived from measurements, the mean absolute error was 0.33 eV (29% of the mean size) in rev-vdW-DF2, 0.49 (43%) in r²SCAN+rVV10, 0.33 (29%) in optB88-vdW and 0.29 (25%) in RPBE. In rev-vdW-DF2, all of them were too strong. RPBE's error is mostly that of NH₃ and two alkanes, which it binds too weakly or not at all. In rev-vdW-DF2, 7 differences between them of over 0.2 eV (0.61 on average) were 25% off, and 100% had the right sign. So rev-vdW-DF2 missed our pass mark (0.2 eV and 25%, with differences under 50% off and 85% right in sign). Trends between faces are barely tested. No measured case had a halogen, a precursor or a large ligand, or was on Mo or a compound.", "That check is of clean faces. Among spectators only two values were checked, water's binding among O on Ru and CO's barrier to burning among O on Rh (with 0.44 of a layer, against the measured 0.5), and the mean absolute error was 0.18 eV (20% of the mean size) in rev-vdW-DF2, 0.33 (37%) in r²SCAN+rVV10, 0.18 (21%) in optB88-vdW and 0.27 (30%) in RPBE. These are too few for a pass.", "A lower arrangement may exist. A fragment that is no step's reactant has seldom had such a start.", "Of 161 random states and tops on covered faces, a search twice as long from another seed found one lower by over 0.1 eV for 29 (18%), by 1.12 eV at most, and only a higher one for 25. It found one for 1 of the 2 that had none.", "In 14 random cases with no spin in the narrower cells, VASP's r²SCAN+rVV10 gave the saddles' heights over their two ends within 0.008 eV of this program's on average (1.0% of their mean size), and 0.04 eV at worst."], "search": "The learned potential PET-MAD relaxed 64 starts, and then 32 changes to the lowest. Some were set aside, as it broke up (8 starts); a spectator rose out of contact with the slab (3 starts); a spectator broke up (1 start). Another learned potential relaxed the lowest again. DFT relaxed 4 of the proposed structures.", "reaction": "SiH4(g) → SiH3* + 0.5 H2(g)", "its_energy_eV": {"covered": {"rev-vdW-DF2": -0.79, "r²SCAN+rVV10": -1.03, "optB88-vdW": -0.59, "RPBE": 0.24, "range": "1.27 eV, 192% of their mean size (0.44 eV without RPBE)", "signs": "differ, but only by RPBE's"}, "clean": {"rev-vdW-DF2": -1.43, "r²SCAN+rVV10": -1.68, "optB88-vdW": -1.28, "RPBE": -0.9}}, "rise_from_the_clean_face_eV": {"rev-vdW-DF2": 0.64, "r²SCAN+rVV10": 0.65, "optB88-vdW": 0.69, "RPBE": 1.14, "range": "0.50 eV, 64% of their mean size (0.05 eV without RPBE)", "signs": "agree"}, "in_rev-vdW-DF2": {"bonded": "Si to 2 Ir; H to 1 Ir", "bonded_on_the_clean_face": "Si to 2 Ir; H to 1 Ir", "bonds_to_the_slab_Å": {"Si1–Ir(s)": [2.32, 2.48], "H4–Ir(s)": [1.7]}, "own_bonds_Å": {"Si1–H2": 1.5, "Si1–H3": 1.48, "Si1–H4": 1.75}, "bader_charge_e": 0.53, "bader_charges_e": {"Si1": 2.19, "H2": -0.64, "H3": -0.65, "H4": -0.36}, "work_function_eV": {"the_layer_alone": 4.3, "with_it": 4.26}, "wavenumbers_cm-1": "209 251 357 544 572 634 740 970 1025 1733 2130 2233", "to_the_nearest_spectators_Å": ["H3–H(l) 1.82", "H4–H(l) 2.22", "Si1–H(l) 2.49"], "structure_Å": "Si1 0.00 0.00 0.95; H2 -0.16 -0.91 2.13; H3 0.50 1.25 1.57; H4 -1.74 0.12 0.91; Ir(s) 0.88 -0.64 -1.10; Ir(s) -1.74 0.47 -0.76; H(l) 1.48 2.77 1.32; H(l) -3.31 0.17 2.47; H(l) -1.55 -1.94 1.13"}, "doubts": ["Some of these results are doubtful; see the notes after them."], "notes_on_the_results": {"doubts": ["In rev-vdW-DF2 2 of 5 starts of SiH3* on the clean face didn't stay as they were. The lowest of those became SiH2* + H*, 0.30 eV below the given state, which may be short-lived."]}, "run_times": ["a search for a fragment's layers with the learned potential PET-MAD (176 atoms): 4,402 s on 16 vCPUs (AMD EPYC).", "anneals by molecular dynamics, and relaxations with a learned potential, and not DFT (152 atoms): 132 s on one shared H100.", "relaxations with a learned potential, and not DFT, 2 runs (152 to 156 atoms): 1 to 3 s each on one shared H100.", "rev-vdW-DF2 relaxation of a slab in our DFT code, 9 runs (152 to 156 atoms): 137 to 373 s each on 16 vCPUs (AMD EPYC, Intel Xeon).", "rev-vdW-DF2 single point on a slab in our DFT code, with a search for lower electronic states, 4 runs (152 to 156 atoms): 89 to 444 s each on 16 vCPUs (AMD EPYC, Intel Xeon).", "a search for a fragment's poses with the learned potential PET-MAD (100 atoms): 189 s on 16 vCPUs (AMD EPYC).", "a search for a fragment's poses among spectators with the learned potential PET-MAD (156 atoms): 732 s on 16 vCPUs (AMD EPYC).", "r²SCAN+rVV10 single point on a slab in our DFT code, with a search for lower electronic states, 2 runs (152 to 156 atoms): 128 to 196 s each on 16 vCPUs (AMD EPYC, Intel Xeon).", "optB88-vdW single point on a slab in our DFT code, with a search for lower electronic states, 2 runs (152 to 156 atoms): 45 to 60 s each on 16 vCPUs (AMD EPYC, Intel Xeon).", "RPBE single point on a slab in our DFT code, with a search for lower electronic states, 2 runs (152 to 156 atoms): 44 to 70 s each on 16 vCPUs (Intel Xeon).", "rev-vdW-DF2 force constants of an adsorbate by finite differences in our DFT code (156 atoms): 1,193 s on 16 vCPUs (Intel Xeon)."]}